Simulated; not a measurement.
{"formula": "MgRh2Al2", "space_group": "P4/mbm", "property": "relaxed structure and formation energy", "method": {"name": "r²SCAN", "program": "dft", "known_error": "On alloys and other crystals with few anions or none in our tests, it missed measured formation enthalpies by 0.05 eV per atom and volumes by 1.5% on average. Its competing phases and elements may have used any of our builds. Put on one zero, their energies agreed within 0.13 meV per atom in nine of ten, but about one magnetic run in fifty ended in another state."}, "notes": ["A learned potential took the relaxation's first steps, and DFT finished it. No distortion of lower symmetry was looked for, except any that an order of spins or orbitals brings, so the crystal may be unstable against one.", "The hull is built from a list of measured and predicted phases of these elements, in the same method. Most of those were relaxed by a learned potential and then loosely by DFT, which in a few left the potential's cell as it was.", "In our tests the cohesive energies of 22 transition metals missed by 0.4 eV per atom on average, and a compound carries its elements' errors in proportion.", "The states at the Fermi level are averaged over about 0.1 eV.", "The formation energy is relative to hcp Mg, fcc Rh and fcc Al.", "Our list of phases has no other structure of this formula, so none was compared."], "structure": {"cell": {"a": 7.161, "c": 2.876}, "sites": [["Mg", "2a", 0, 0, 0], ["Rh", "4h", 0.1628, 0.6628, 0.5], ["Al", "4g", 0.3676, 0.8676, 0]], "relaxed_in": "r²SCAN", "before_relaxation": {"source": "a calculated one from the Alexandria database", "space_group": "P4/mbm", "cell": {"a": 7.218, "c": 2.895}, "sites": [["Mg", "2a", 0, 0, 0], ["Rh", "4h", 0.1634, 0.6634, 0.5], ["Al", "4g", 0.3677, 0.8677, 0]]}}, "values": {"formation_energy_eV_per_atom": -0.865, "energy_above_hull_meV_per_atom": 69, "cohesive_energy_eV_per_atom": 4.82, "band_gap_eV": 0.0, "states_at_fermi_level_per_eV_per_atom": 0.29, "unenhanced_sommerfeld_coefficient_mJ_per_K2_per_mol_of_atoms": 0.68, "density_g_per_cm3": 6.4, "volume_Å3_per_atom": 14.74, "magnetic_order": "none", "dimensions_of_bonding": 3, "is_polar": false, "nearest_neighbours_Å": {"Rh–Al": 2.52, "Mg–Al": 2.8}, "neighbours": {"Mg": "4 Al at 2.80 Å, 2 Mg at 2.88 Å and 8 Rh at 3.04 Å", "Rh": "6 Al (2 at 2.52 and 4 at 2.57 Å), 2 Rh at 2.88 Å and 4 Mg at 3.04 Å", "Al": "6 Rh (2 at 2.52 and 4 at 2.57 Å), 3 Al (1 at 2.68 and 2 at 2.88 Å) and 2 Mg at 2.80 Å"}, "lowest_mixture_of_other_formulas": [{"formula": "RhAl", "space_group": "Pm-3m", "share_of_atoms": 0.8, "formation_energy_eV_per_atom": -1.167, "structure_is_from": "the Materials Project"}, {"formula": "Mg", "share_of_atoms": 0.2}], "energy_above_that_mixture_meV_per_atom": 69}, "notes_on_the_results": {"notes": ["No lower state came from starting with parallel spins."]}, "run_times": {"relaxation_and_ground_state": ["The learned potential PET-MAD, first guess at the structure, which DFT may not use (10 atoms): 13 s on 4 vCPUs (AMD EPYC).", "r²SCAN single point, 5 runs (10 atoms): from 7 s (216 k-points, light settings) to 13 s (576 k-points) on 4 vCPUs (AMD EPYC), summing to 53 s.", "r²SCAN relaxation (10 atoms, 252 k-points, 5 steps): 17 s on 4 vCPUs (AMD EPYC).", "r²SCAN single point with band energies (10 atoms, 288 k-points, bands at 168 k-points): 8 s on 16 vCPUs (AMD EPYC).", "Together these used 7.7 vCPU-minutes."]}}